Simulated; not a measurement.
{"formula": "Ti3Si", "space_group": "I-4", "property": "altermagnetism and spin splitting", "method": {"name": "r²SCAN", "program": "The DFT code and BoltzTraP2 26.3.1", "known_error": "Its classing of a given order agreed with a second analysis for all 137 antiferromagnets in our tests, and r²SCAN overstated the largest splitting by 40% in the one metal that we set against photoemission (Yang et al., arXiv:2405.12575)."}, "caution": "The crystal's structure or ground state is in some doubt; see the notes after the results.", "structure": {"cell": {"a": 10.122, "c": 5.082}, "sites": [["Ti", "8g", 0.028, 0.1422, 0.2302], ["Ti", "8g", 0.0822, 0.6093, 0.0256], ["Ti", "8g", 0.1847, 0.7179, 0.4957], ["Si", "8g", 0.038, 0.208, 0.7234]], "relaxed_in": "r²SCAN", "starting_structure": "a calculated one from the Alexandria database"}, "values": {"is_altermagnet": true, "largest_spin_moment_within_a_sphere_μB": 0.4, "wave_type": "d", "mean_splitting_in_the_top_1_eV_of_filled_states_eV": 0.026, "mean_splitting_in_the_bottom_1_eV_of_empty_states_eV": 0.043, "largest_splitting_in_those_filled_states_eV": 0.127, "largest_spin_polarisation_of_a_current_percent": 17, "is_clearly_below_other_sorts_of_order": false, "best_other_order_less_best_altermagnet_meV_per_magnetic_atom": -0.3}, "ground_state": {"method": "r²SCAN", "program": "dft", "energy_above_hull_meV_per_atom": 23, "magnetic_order": "antiferromagnetic"}, "notes_on_the_results": {"notes": ["In the calculated order, spins are parallel out to 2.77 Å, and opposed in all of the Ti2–Ti2 pairs at 3.01 Å and in all at 3.42 Å. That leaves out the Ti atoms with smaller moments. An element's sites are numbered as they come in the structure. The real crystal's pattern can be another.", "It is an altermagnet, of d-wave type. No translation or inversion takes one spin's atoms to the other's, but a fourfold rotoinversion does. So the two spins' bands are split, with a sign that changes across two surfaces through Γ. Of the orders that were searched, the best that isn't an altermagnet lies within 4 meV per magnetic atom of it, which is too close to rank. That compares the best order of each sort on the structure and k-points of the search's rougher runs, and so leaves out what each gains by relaxing. An order that alternates from cell to cell is no altermagnet. For each of the 3 distinct ways to double the cell, the one that is most like this order was also run, with no atom moved from this order's own relaxed structure. The lowest of those, which alternates across the (110) planes, lies within 4 meV per magnetic atom of it, which is too close to rank. The energy that is given for the best other order counts the lowest of the doubled cells too.", "The splittings leave out spin–orbit coupling, and are between each band and the same band of the other spin at its k-point. A mean splitting is over a mesh of 251 k-points that is skewed to keep off the planes where symmetry allows no splitting. The largest splitting found in the top 1 eV of the filled states is 0.13 eV, between −0.20 and −0.07 eV from the Fermi level, at a point near k = (0.08, 0.35, 0.37). Bands are paired in order of energy, which understates a splitting where they cross. By BoltzTraP2, at 300 K and with one relaxation time for both spins, a current is polarised by up to 17%, one way roughly along [2 −3 0] and the other way roughly along [3 2 0]. Here k is in the reciprocal axes of the conventional cell.", "The remaining notes are on the crystal's structure and ground state.", "Another structure of this formula, one from the Materials Project in space group P4_2/n, lies 15 meV per atom below the crystal.", "DFT often gives a metal weak moments that the real one lacks, so this one's may not be real."]}, "run_times": {"this_property": ["r²SCAN single point with band energies (16 atoms, 375 k-points, bands at 125 k-points, spin-polarised): 92 s on 16 vCPUs (AMD EPYC).", "BoltzTraP2, band interpolation and Boltzmann transport for one spin (16 atoms, 13 bands, 275 irreducible k-points): 2 s on 16 vCPUs (Intel Xeon).", "r²SCAN single point, 5 runs (spin-polarised): from 43 s (16 atoms, 192 k-points) to 5.7 min (32 atoms, 96 k-points) on 16 vCPUs (AMD EPYC), summing to 14 min.", "Together these used 4.1 vCPU-hours."]}}